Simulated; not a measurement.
{"formula": "C3H2K2O5", "space_group": "P2_1/c", "property": "orbital make-up of the electronic states", "method": {"name": "r²SCAN+rVV10, with Löwdin's projections of the states", "program": "our DFT code", "known_error": "In our tests on 61 crystals, our DFT code and VASP agreed within 0.05 eV on a centre and 1 point on a share nine times in ten, but another choice of orbitals often changes a share by 10 to 60% of itself, and typically moves a centre by 0.1 eV, or by 0.3 for an early metal's d and 0.7 for a metal's p."}, "notes": ["Our DFT code projects the states on free atoms' orbitals, made orthogonal by Löwdin's method, and our own script averages over energy, so counts and shares are approximate.", "A shell's centre is the mean energy of the middle 80% of its filled states, over all its element's atoms, and its marks are the means around their 10% and 90% points. Its count includes its share of the bonds, so a formally empty shell has one too.", "What a shell has below the lowest energy that is counted, as in the 2s bands of N, O and F, is left out, so its count can be short.", "Energies are from the valence-band top, and states are counted down to −12 eV, or −17 for K 3p. A shell may have gaps between its marks, so its centre is a mean and needn't be a level. Weight in a distant band can pull a mark far out, and the centre too.", "The shares of the highest filled and the lowest empty state are means over any states that are degenerate with them. Those within 0.3 eV can differ, since a flatter band nearby can outweigh that state.", "The rest of the states lies in shells that aren't named, such as most elements' outer s, or in no orbital, as between the atoms. Most metals' empty p shells aren't projected on, so their neighbours' counts and shares take in part of that weight.", "The remaining notes are on the crystal's structure and ground state.", "The gap in r²SCAN+rVV10 is typically 20 to 30% too narrow, by our tests."], "values": {"filled_shells": {"K 3p": {"electrons_per_atom": 6.0, "centre_eV": -11.1, "lower_mark_eV": -11.3, "upper_mark_eV": -10.9}, "H 1s": {"electrons_per_atom": 0.5, "centre_eV": -5.27, "lower_mark_eV": -7.9, "upper_mark_eV": -0.9}, "C 2p": {"electrons_per_atom": 2.0, "centre_eV": -5.42, "lower_mark_eV": -8.4, "upper_mark_eV": -1.5}, "O 2p": {"electrons_per_atom": 4.8, "centre_eV": -2.74, "lower_mark_eV": -6.7, "upper_mark_eV": -0.3}}, "shares_within_0.3_eV_of_the_valence_band_top_percent": {"O 2p": 84, "C 2p": 10, "H 1s": 2, "the rest": 4}, "shares_within_0.3_eV_of_the_conduction_band_bottom_percent": {"C 2p": 45, "O 2p": 33, "H 1s": 5, "the rest": 16}, "shares_of_the_highest_filled_state_percent": {"O 2p": 81, "C 2p": 14, "H 1s": 1, "the rest": 4}, "shares_of_the_lowest_empty_state_percent": {"C 2p": 45, "O 2p": 33, "H 1s": 7, "the rest": 15}}, "structure": {"cell": {"a": 6.854, "b": 7.747, "c": 12.06, "beta": 109}, "sites": [["K", "4e", 0.0383, 0.0426, 0.2425], ["K", "4e", 0.2783, 0.1085, 0.5568], ["H", "4e", 0.3633, 0.5773, 0.4742], ["H", "4e", 0.4415, 0.0519, 0.1847], ["C", "4e", 0.1545, 0.7265, 0.5324], ["C", "4e", 0.3411, 0.6058, 0.5584], ["C", "4e", 0.4626, 0.2001, 0.8641], ["O", "4e", 0.0669, 0.7411, 0.6087], ["O", "4e", 0.1082, 0.6919, 0.9367], ["O", "4e", 0.3175, 0.0487, 0.1153], ["O", "4e", 0.3421, 0.1086, 0.7848], ["O", "4e", 0.4374, 0.1447, 0.3847]], "relaxed_in": "r²SCAN+rVV10", "starting_structure": "a measured one from the Crystallography Open Database"}, "ground_state": {"method": "r²SCAN+rVV10", "program": "our DFT code", "energy_above_hull_meV_per_atom": 117, "magnetic_order": "none"}, "notes_on_the_results": {"notes": ["The highest energy at which K 3p holds most of the states is −10.87 eV, and the next band begins 2.20 eV above that."]}, "run_times": {"this_property": ["Our DFT code, r²SCAN+rVV10 single point with density of states (48 atoms, 48 k-points, 315-point k-mesh for the density of states): 1.9 min on 16 vCPUs (AMD EPYC)."]}}